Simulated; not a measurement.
{"formula": "Sr6MgCu", "space_group": "Amm2", "property": "relaxed structure and formation energy", "method": {"name": "r²SCAN", "program": "dft", "known_error": "On alloys and other crystals with few anions or none in our tests, it missed measured formation enthalpies by 0.05 eV per atom and volumes by 1.5% on average. Its competing phases and elements may have used any of our builds. Put on one zero, their energies agreed within 0.13 meV per atom in nine of ten, but about one magnetic run in fifty ended in another state."}, "notes": ["A learned potential took the relaxation's first steps, and DFT finished it. No distortion of lower symmetry was looked for, except any that an order of spins or orbitals brings, so the crystal may be unstable against one.", "The hull is built from a list of measured and predicted phases of these elements, in the same method. Most of those were relaxed by a learned potential and then loosely by DFT, which in a few left the potential's cell as it was.", "In our tests the cohesive energies of 22 transition metals missed by 0.4 eV per atom on average, and a compound carries its elements' errors in proportion.", "The states at the Fermi level are averaged over about 0.1 eV.", "A label such as Sr1 counts that element's sites, in the structure's order.", "The formation energy is relative to fcc Sr (ferromagnetic in r²SCAN, unlike the real metal; the moments lower that metal by about 8 meV per Sr atom), hcp Mg and fcc Cu.", "Our list of phases has no other structure of this formula, so none was compared.", "r²SCAN can give a metal moments that are too large, or that the real one lacks, and can choose the wrong order."], "caution": "Some of these results are doubtful; see the notes after them.", "values": {"formation_energy_eV_per_atom": 0.043, "energy_above_hull_meV_per_atom": 82, "cohesive_energy_eV_per_atom": 2.0, "band_gap_eV": 0.0, "states_at_fermi_level_per_eV_per_atom": 0.89, "unenhanced_sommerfeld_coefficient_mJ_per_K2_per_mol_of_atoms": 2.11, "density_g_per_cm3": 2.77, "volume_Å3_per_atom": 46.02, "magnetic_order": "ferromagnetic", "kind_of_order_is_decided_in_this_method": false, "net_moment_μB_per_formula_unit": 0.29, "dimensions_of_bonding": 3, "is_polar": true, "nearest_neighbours_Å": {"Mg–Cu": 2.69, "Sr–Cu": 3.23, "Sr–Mg": 3.48, "Sr–Sr": 4.04}, "neighbours": {"Sr1": "10 Sr at 4.04 to 4.37 Å", "Sr2": "2 Mg at 3.92 Å and 10 Sr at 4.06 to 4.63 Å", "Sr3": "2 Cu at 3.39 Å (80° apart), 1 Mg at 3.76 Å and 10 Sr at 4.06 to 4.63 Å", "Sr4": "1 Cu at 3.23 Å, 2 Mg at 3.48 Å and 9 Sr at 4.04 to 4.38 Å", "Mg": "2 Cu at 2.69 Å (109° apart) and 8 Sr (4 at 3.48, 2 at 3.76 and 2 at 3.92 Å)", "Cu": "2 Mg at 2.69 Å (109° apart) and 6 Sr (2 at 3.23 and 4 at 3.39 Å)"}, "lowest_mixture_of_other_formulas": [{"formula": "Sr", "share_of_atoms": 0.562}, {"formula": "SrCu", "space_group": "P6_3/mmc", "share_of_atoms": 0.25, "formation_energy_eV_per_atom": -0.076, "structure_is_from": "the Materials Project"}, {"formula": "SrMg2", "space_group": "P6_3/mmc", "share_of_atoms": 0.188, "formation_energy_eV_per_atom": -0.111, "structure_is_from": "the Materials Project"}], "energy_above_that_mixture_meV_per_atom": 82}, "structure": {"cell": {"a": 4.375, "b": 12.162, "c": 13.84}, "sites": [["Sr", "2a", 0, 0, 0], ["Sr", "2b", 0.5, 0, 0.2586], ["Sr", "4d", 0, 0.1668, 0.7221], ["Sr", "4e", 0.5, 0.222, 0.4778], ["Mg", "2a", 0, 0, 0.4934], ["Cu", "2b", 0.5, 0, 0.6061]], "relaxed_in": "r²SCAN", "before_relaxation": {"source": "a calculated one from the Alexandria database", "space_group": "Amm2", "cell": {"a": 4.392, "b": 12.098, "c": 13.558}, "sites": [["Sr", "2a", 0, 0, 0], ["Sr", "2b", 0.5, 0, 0.2598], ["Sr", "4d", 0, 0.1698, 0.7282], ["Sr", "4e", 0.5, 0.2223, 0.4837], ["Mg", "2a", 0, 0, 0.4967], ["Cu", "2b", 0.5, 0, 0.617]]}}, "notes_on_the_results": {"notes": ["The magnetic order is undecided, since no order with opposed spins was tried."]}, "run_times": {"relaxation_and_ground_state": ["The learned potential PET-MAD, first guess at the structure, which DFT may not use (8 atoms): 15 s on 4 vCPUs (AMD EPYC).", "r²SCAN single point, 4 runs (8 atoms): from 15 s (90 k-points, light settings) to 76 s (90 k-points, spin-polarised, light settings) on 4 vCPUs (AMD EPYC), summing to 3.1 min.", "r²SCAN relaxation, 4 runs (8 atoms): from 16 s (108 k-points, 4 steps) to 2.2 min (240 k-points, spin-polarised, 4 steps) on 16 vCPUs (AMD EPYC), summing to 4.2 min.", "r²SCAN single point with band energies (8 atoms, 240 k-points, bands at 113 k-points, spin-polarised): 76 s on 16 vCPUs (AMD EPYC).", "Together these used 1.7 vCPU-hours."]}}